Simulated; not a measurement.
{"material": "amorphous SiO₂/largely crystalline HfO₂ with an oxide layer of 50% Ba and 50% Sc", "family": "dipole layers between amorphous silica and largely crystalline hafnia", "design": {"dopant": "Sc", "codopant": "Ba", "share": 50}, "added_cations_1e14_per_cm2": {"Ba": 3.63, "Sc": 3.63}, "method": "Learned potentials made this structure. NEP89 quenched the two films, and PET-MAD relaxed them, and then, with every mass set to 25 u, melted the middle of the stack at 5000 K, held it at 3200 K for 4.5 ps, cooled it to 1400 K in 9 ps and then to 100 K, and relaxed it. r²SCAN at 500 eV (PAW, Γ point, dipole correction) then relaxed it for up to 12 steps, towards 0.12 eV/Å. Atoms tagged 0 stayed where the potentials put them, and those tagged 2 moved as one body. The undoped stacks' and crystalline oxides' values were calculated beforehand in the DFT code, with the same PAW files. A threshold shift is the vacuum step of a blank, which is the same stack with a layer of HfO₂, less this stack's.", "check_against_measurements": "This method missed its check: for six elements, differences between mean shifts were 0.32 V off, where 0.25 was allowed and predicting no change gives 0.44. That supports a large change's direction, and not its size. The other quantities are unchecked. No measured shift was compared for Ba. Measured with Sc alone, in other stacks: −0.05 V for a whole film of its oxide, with fixed charge taken out (Adachi et al., ECS Transactions 11(4), 157, 2007).", "limits": "There is no silicon channel, gate metal or fixed charge, and the layer was put at the interface by hand. The potentials have no explicit long-range electrostatics. PET-MAD's energies favour large dipoles more than r²SCAN's do, so it probably exaggerates differences between layers. The slab's free faces can set its gap. The melt's height is fixed by an assumed volume for each oxide, which the added thickness mostly repeats.", "note": "This is one small glass. Its step scatters from glass to glass by 0.6 to 1.2 V, depending on the layer, so only the mean of many is a prediction. A state's shares are as the DFT code divides it among the atoms, and another division would give other shares.", "zero_of_the_shifts": "The blank only adds HfO₂ to HfO₂, which should shift nothing, yet its vacuum step lies 0.26 ± 0.05 V from that of the stack with no layer, for an unknown cause. So the zero of these shifts is unsure by about that much, and those from the blank were mostly more negative than the measured ones.", "threshold_shift_of_all_cells_V": {"mean": -0.88, "standard_error": 0.081, "cells": 128, "mean_from_the_stack_with_no_layer": -0.615}, "r2SCAN": {"vacuum_step_hafnia_less_silica_eV": -1.882, "slab_gap_eV": 2.988, "highest_filled_state_shares": {"O": 0.95, "Si": 0.03, "Hf": 0.0, "Ba": 0.02, "Sc": 0.0}, "lowest_empty_state_shares": {"O": 0.4, "Si": 0.0, "Hf": 0.59, "Ba": 0.0, "Sc": 0.01}, "threshold_shift_V": 0.711, "largest_force_left_eV_per_angstrom": 0.08, "dopants": {"Ba": {"effective_coordination_number": 5.37, "oxygen_bond_angstrom": 2.694, "share_of_its_oxygens_on_Si": 0.55, "share_of_its_oxygens_on_Hf": 0.5}, "Sc": {"effective_coordination_number": 4.67, "oxygen_bond_angstrom": 2.063, "share_of_its_oxygens_on_Si": 0.38, "share_of_its_oxygens_on_Hf": 0.62}}, "Si_O_Si_bridges": 41, "oxygens_on_one_Si": 14, "O_O_bonds": 0}, "structure_from_the_learned_potentials": {"cell_angstrom": [10.5, 10.5, 29.0], "elements": "O O O O O Si Si O O O O O O O Si O O Si O O O Si Si Si Si O O Si O O O Si O Si O O O O O O O Si O O O Si O Si O O Si Si O O Si O Si O O Si Si O O O Si O Si O O Si O Si Hf Hf Hf Hf Hf O O O O Hf O O Hf O Hf Hf Hf O O O O Hf O Hf O O O O O O O O O O O O O O O Hf Hf O Hf O Hf O O O Hf O Hf O O O O Hf O Hf O Hf Hf Hf O O O O O O O O O Hf Ba Ba Ba O O O Sc Sc O Ba O O O Sc Sc O O O", "tags": "111011110011111000011110100010110000011011011000010000010010110001100001212121212122212122111222111222212211211212212212111122111111212212212211111111111111111111", "positions_angstrom": [[3.706, 9.099, 12.652], [2.407, 7.926, 10.577], [2.154, 4.669, 9.964], [6.349, 4.383, 5.678], [6.794, 9.087, 8.953], [2.129, 7.265, 14.755], [1.706, 3.698, 11.175], [3.858, 2.84, 16.037], [3.03, 7.819, 6.031], [0.044, 4.913, 8.409], [1.426, 2.234, 10.567], [9.11, 5.976, 10.919], [10.457, 0.17, 10.011], [7.06, 6.678, 9.551], [3.09, 7.694, 12.071], [4.617, 9.996, 6.199], [5.6, 1.878, 5.685], [1.66, 4.864, 8.465], [2.139, 3.711, 7.433], [1.869, 7.358, 13.155], [6.309, 2.008, 16.613], [7.046, 2.675, 11.439], [2.463, 8.965, 9.339], [7.954, 4.515, 5.943], [4.724, 1.598, 16.549], [3.749, 8.804, 8.38], [10.024, 2.492, 7.364], [2.183, 3.877, 5.812], [6.734, 2.828, 9.812], [4.959, 3.397, 7.758], [1.232, 0.269, 12.375], [9.366, 4.412, 11.137], [3.728, 3.622, 5.382], [8.817, 10.15, 6.079], [9.662, 0.844, 5.347], [1.021, 2.878, 5.217], [1.15, 9.013, 8.377], [3.988, 1.258, 12.672], [5.657, 3.27, 12.153], [2.187, 6.271, 7.87], [7.736, 8.077, 11.768], [4.214, 2.57, 11.811], [5.723, 0.973, 8.157], [9.459, 8.313, 9.706], [2.58, 10.434, 10.049], [6.803, 7.678, 8.23], [1.872, 5.429, 5.403], [10.202, 9.527, 8.861], [5.679, 7.827, 7.06], [4.242, 6.628, 11.992], [5.149, 3.364, 6.13], [10.038, 2.383, 5.736], [9.385, 9.998, 7.58], [8.171, 4.303, 7.558], [5.798, 0.552, 6.575], [4.324, 2.208, 10.171], [9.48, 3.697, 8.306], [8.848, 3.365, 5.196], [8.111, 3.816, 12.005], [4.233, 8.568, 6.865], [8.319, 7.368, 10.439], [9.295, 3.375, 9.867], [7.244, 10.468, 6.195], [8.555, 5.945, 5.426], [9.135, 7.288, 6.145], [3.003, 3.618, 12.132], [5.423, 2.388, 8.956], [8.223, 7.359, 7.504], [0.26, 7.228, 6.323], [1.817, 6.752, 6.358], [8.934, 8.699, 5.344], [1.314, 0.647, 10.814], [0.907, 1.353, 23.367], [4.871, 4.893, 19.636], [3.502, 3.103, 22.282], [0.467, 8.502, 19.757], [8.75, 6.603, 22.259], [3.294, 3.393, 20.12], [2.386, 4.852, 21.987], [3.685, 10.329, 20.18], [7.63, 4.854, 21.975], [2.762, 4.398, 16.431], [4.873, 3.107, 23.756], [7.315, 10.097, 23.792], [6.167, 1.351, 23.379], [9.177, 1.2, 15.144], [3.503, 6.605, 22.28], [2.348, 1.28, 19.344], [8.748, 10.103, 22.258], [2.059, 3.1, 23.804], [3.05, 8.538, 15.299], [0.83, 6.528, 19.799], [4.912, 8.176, 17.54], [6.167, 4.853, 23.376], [10.117, 3.102, 23.734], [0.912, 4.85, 23.369], [4.296, 0.303, 15.666], [4.319, 1.304, 18.187], [0.853, 2.652, 19.678], [4.912, 1.359, 21.797], [4.912, 8.353, 21.796], [7.316, 6.603, 23.79], [2.058, 6.603, 23.796], [0.94, 0.014, 19.979], [7.632, 8.352, 21.972], [10.159, 1.356, 21.778], [5.957, 3.16, 19.596], [8.941, 9.819, 20.104], [10.16, 8.357, 21.779], [10.402, 8.818, 17.875], [5.973, 6.7, 19.454], [6.169, 8.35, 23.374], [6.18, 6.406, 17.185], [7.315, 3.104, 23.792], [0.911, 8.354, 23.367], [3.516, 6.434, 20.182], [3.5, 10.106, 22.279], [4.871, 10.106, 23.751], [7.379, 1.182, 11.83], [2.057, 10.104, 23.8], [0.348, 1.698, 16.096], [7.717, 7.698, 17.633], [5.634, 1.014, 19.728], [5.993, 9.512, 19.705], [10.118, 6.604, 23.734], [4.871, 6.604, 23.756], [8.739, 2.992, 20.111], [4.265, 8.297, 19.414], [1.731, 4.764, 18.073], [1.572, 9.243, 16.776], [4.525, 5.121, 17.673], [1.442, 4.651, 19.986], [8.748, 3.104, 22.259], [9.665, 1.286, 19.599], [2.384, 1.355, 21.984], [10.16, 4.851, 21.781], [7.495, 4.875, 17.433], [2.386, 8.357, 21.986], [4.91, 4.858, 21.796], [2.386, 8.61, 18.589], [10.115, 10.109, 23.733], [7.631, 1.352, 21.981], [8.825, 6.883, 20.167], [7.585, 8.211, 19.499], [6.315, 5.972, 12.915], [9.854, 6.146, 17.351], [9.088, 10.141, 13.038], [0.813, 7.586, 15.672], [6.962, 9.771, 15.516], [9.472, 1.865, 17.646], [5.224, 8.888, 15.667], [7.555, 3.124, 18.387], [0.323, 4.229, 11.848], [5.619, 9.88, 10.862], [1.612, 0.8, 17.56], [2.801, 5.862, 15.148], [5.917, 6.955, 15.327], [2.841, 0.017, 13.74], [7.802, 0.67, 16.491], [1.087, 3.459, 15.766], [7.414, 1.036, 18.8], [1.244, 0.077, 15.191]]}, "structure_after_r2SCAN": {"cell_angstrom": [10.5, 10.5, 29.0], "elements": "O O O O O Si Si O O O O O O O Si O O Si O O O Si Si Si Si O O Si O O O Si O Si O O O O O O O Si O O O Si O Si O O Si Si O O Si O Si O O Si Si O O O Si O Si O O Si O Si Hf Hf Hf Hf Hf O O O O Hf O O Hf O Hf Hf Hf O O O O Hf O Hf O O O O O O O O O O O O O O O Hf Hf O Hf O Hf O O O Hf O Hf O O O O Hf O Hf O Hf Hf Hf O O O O O O O O O Hf Ba Ba Ba O O O Sc Sc O Ba O O O Sc Sc O O O", "tags": "111011110011111000011110100010110000011011011000010000010010110001100001212121212122212122111222111222212211211212212212111122111111212212212211111111111111111111", "positions_angstrom": [[3.636, 8.844, 12.898], [2.416, 8.103, 10.572], [2.175, 4.746, 9.973], [6.349, 4.383, 5.678], [6.803, 9.055, 9.008], [1.574, 6.908, 14.414], [1.72, 3.73, 11.141], [3.267, 2.359, 15.537], [3.03, 7.819, 6.031], [0.044, 4.913, 8.409], [1.4, 2.341, 10.387], [9.072, 5.911, 10.893], [10.425, 0.234, 9.927], [7.051, 6.614, 9.496], [2.996, 7.586, 12.01], [4.617, 9.996, 6.199], [5.6, 1.878, 5.685], [1.66, 4.864, 8.465], [2.139, 3.711, 7.433], [1.616, 7.182, 12.819], [5.773, 1.648, 16.161], [7.052, 2.571, 11.399], [2.47, 9.056, 9.297], [7.954, 4.515, 5.943], [4.205, 1.217, 16.159], [3.749, 8.804, 8.38], [10.024, 2.492, 7.364], [2.183, 3.877, 5.812], [6.72, 2.862, 9.799], [4.959, 3.397, 7.758], [1.199, 0.368, 12.181], [9.362, 4.35, 11.13], [3.728, 3.622, 5.382], [8.817, 10.15, 6.079], [9.662, 0.844, 5.347], [1.021, 2.878, 5.217], [1.15, 9.013, 8.377], [3.941, 1.097, 12.528], [5.659, 3.11, 12.162], [2.187, 6.271, 7.87], [7.669, 7.974, 11.706], [4.201, 2.465, 11.765], [5.723, 0.973, 8.157], [9.47, 8.32, 9.752], [2.574, 10.566, 9.891], [6.803, 7.678, 8.23], [1.872, 5.429, 5.403], [10.202, 9.527, 8.861], [5.679, 7.827, 7.06], [4.125, 6.527, 11.787], [5.149, 3.364, 6.13], [10.038, 2.383, 5.736], [9.385, 9.998, 7.58], [8.171, 4.303, 7.558], [5.798, 0.552, 6.575], [4.309, 2.2, 10.127], [9.48, 3.697, 8.306], [8.848, 3.365, 5.196], [8.123, 3.704, 11.995], [4.233, 8.568, 6.865], [8.304, 7.308, 10.385], [9.298, 3.333, 9.854], [7.244, 10.468, 6.195], [8.555, 5.945, 5.426], [9.135, 7.288, 6.145], [2.994, 3.516, 12.112], [5.424, 2.384, 8.942], [8.223, 7.359, 7.504], [0.26, 7.228, 6.323], [1.817, 6.752, 6.358], [8.934, 8.699, 5.344], [1.303, 0.766, 10.638], [0.305, 0.883, 22.882], [4.323, 4.403, 19.159], [2.9, 2.633, 21.798], [-0.114, 8.069, 19.3], [8.148, 6.133, 21.774], [2.741, 2.922, 19.645], [1.783, 4.381, 21.502], [3.103, 9.869, 19.7], [7.028, 4.384, 21.49], [2.214, 3.964, 15.957], [4.27, 2.637, 23.271], [6.712, 9.627, 23.308], [5.564, 0.881, 22.894], [8.69, 0.718, 14.737], [2.9, 6.134, 21.795], [1.792, 0.863, 18.945], [8.146, 9.632, 21.773], [1.457, 2.63, 23.319], [2.483, 8.025, 15.206], [0.2, 6.072, 19.279], [4.359, 7.715, 17.087], [5.565, 4.382, 22.891], [9.515, 2.632, 23.249], [0.309, 4.38, 22.884], [3.792, -0.119, 15.342], [3.773, 0.926, 17.766], [0.282, 2.234, 19.249], [4.31, 0.889, 21.312], [4.31, 7.883, 21.311], [6.714, 6.133, 23.305], [1.455, 6.133, 23.311], [0.374, -0.431, 19.547], [7.029, 7.882, 21.487], [9.557, 0.886, 21.293], [5.422, 2.704, 19.13], [8.357, 9.363, 19.629], [9.558, 7.887, 21.294], [9.795, 8.393, 17.436], [5.37, 6.236, 18.996], [5.566, 7.88, 22.889], [5.6, 5.964, 16.731], [6.713, 2.634, 23.307], [0.309, 7.884, 22.882], [2.884, 5.911, 19.684], [2.898, 9.636, 21.794], [4.269, 9.636, 23.266], [7.388, 1.058, 11.68], [1.454, 9.633, 23.315], [-0.192, 1.312, 15.694], [7.142, 7.245, 17.16], [5.102, 0.559, 19.269], [5.407, 9.05, 19.249], [9.516, 6.134, 23.249], [4.269, 6.134, 23.271], [8.142, 2.499, 19.653], [3.686, 7.827, 18.923], [1.164, 4.299, 17.577], [0.98, 8.852, 16.369], [3.956, 4.634, 17.193], [0.895, 4.249, 19.495], [8.146, 2.634, 21.774], [9.122, 0.846, 19.121], [1.782, 0.885, 21.499], [9.557, 4.381, 21.296], [6.932, 4.441, 16.987], [1.784, 7.886, 21.501], [4.308, 4.387, 21.312], [1.781, 8.159, 18.162], [9.513, 9.638, 23.248], [7.028, 0.882, 21.496], [8.204, 6.414, 19.693], [7.002, 7.762, 19.016], [6.249, 5.803, 12.573], [9.282, 5.721, 16.837], [9.219, 9.881, 12.624], [0.16, 7.262, 15.139], [6.354, 9.33, 15.075], [8.895, 1.535, 17.202], [4.633, 8.418, 15.101], [7.016, 2.67, 17.876], [0.327, 4.209, 11.839], [5.582, 9.758, 10.956], [1.004, 0.395, 17.182], [2.133, 5.44, 14.71], [5.369, 6.5, 14.879], [2.628, -0.017, 13.588], [7.222, 0.215, 15.994], [0.532, 3.048, 15.272], [6.838, 0.551, 18.277], [0.811, -0.259, 14.787]]}, "run_times": ["melt and quench of 2 cells with the learned potential PET-MAD, 64 runs (162 atoms): 1,989 to 7,762 s each on 4 vCPUs (AMD EPYC, Intel Xeon).", "r²SCAN relaxation, 128 runs (162 atoms): 109 to 644 s each on 16 vCPUs (AMD EPYC, Intel Xeon).", "HSE06 single point, 4 runs (162 atoms): 524 to 730 s each on 16 vCPUs (AMD EPYC)."]}